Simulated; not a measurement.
{"material": "amorphous Sn₁₅Ge₁₂Se₇₃", "family": "infrared chalcogenide glasses", "design": {"base": "Se", "second": "Ge", "second_percent": 12, "third": "Sn", "third_percent": 15, "fourth": null, "fourth_percent": 0}, "nominal_atomic_percent": {"Ge": 12.0, "Se": 73.0, "Sn": 15.0}, "method": "One cell of this glass, which learned potentials quenched from the melt and DFT then relaxed. One cell's values scatter about the glass's. The melts were cooled under a load, which was chosen to bring six trial glasses near their measured densities. So fast a quench leaves more disorder than a real glass has, and the composition may really crystallise or unmix. VASP then calculated the cells in r²SCAN+rVV10 at one k-point, without spin. A cell counts as relaxed if no force is over 0.15 eV/Å. A learned potential proposes how the ions follow a strain or a field, and directions in which it slides are pinned. That can leave one cell's modulus a fifth too high. The moduli are Voigt's averages, an upper bound. Neighbours are counted within 0.4 Å of the sum of their covalent radii but not across four-membered rings, and their means are over the atoms. The mean bond length averages each kind of bond's median. The formation energy is from the elements' crystals and molecules, whose runs had their own cutoff and k-meshes, with no correction. The electrons' responses are plain r²SCAN's. The spectrum is of independent electrons on a finer mesh, with the empty bands raised by HSE06's shift. Tauc's line is fitted where α is 100,000 to 400,000 per cm. The index is at 1550 nm, from that spectrum alone. The index leaves out the defects' absorption, below the Tauc gap or under 0.25 eV in r²SCAN. A nearly gapless cell's index can be a fifth from the others'.", "check_against_measurements": {"summary": "Against measurements on chalcogenide films and glasses, this method's mean error, and its root-mean-square error in a change, were: density 3% low and 4% (32 cases, and 1 with no value); Young's modulus 14% low and 20% (32 cases); index 7% high and 11% (18 cases); dielectric constant κ 4% high and 24% (8 cases, and 2 with no value); Tauc gap 22% low and 29% (27 cases). Over amorphous materials of all sorts, they were 1% high and 2% for 50 bond lengths, and 1% high and 13% for 53 coordination numbers. Between like materials the Tauc gap did no better than predicting no change. There were too few cases to judge dielectric constant κ. No formation energy or thermal conductivity was compared.", "properties": {"density": {"bar": "met", "least_change_taken_as_resolved": "10%"}, "Young's modulus": {"bar": "missed, with an error in a change of 20%, against a bar of 13% and 44% for predicting no change", "least_change_taken_as_resolved": "22%"}, "refractive index": {"bar": "missed, with an error in a change of 11%, against a bar of 3.5% and 22% for predicting no change", "least_change_taken_as_resolved": "13%"}, "mean bond length": {"bar": "missed, with an error in a change of 2.7% among films, against a bar of 2% and 22% for predicting no change", "least_change_taken_as_resolved": "4%"}, "mean coordination number": {"bar": "missed, with an error in a change of 13% (15% among films), against a bar of 10% and 69% for predicting no change", "least_change_taken_as_resolved": "17%"}}, "failed": {"Tauc gap, between like materials": "an error in a change of 29%, against a bar of 9% and 24% for predicting no change"}}, "atoms_in_the_cell": {"Ge": 12, "Se": 73, "Sn": 15}, "density_g_per_cm3": 4.513, "youngs_modulus_gpa": 17.168, "mean_coordination": 2.52, "mean_bond_length_angstrom": 2.46, "formation_energy_ev_per_atom": -0.195, "static_dielectric_constant": 11.54, "refractive_index": 2.663, "tauc_gap_ev": 1.351, "bulk_modulus_gpa": 14.678, "shear_modulus_gpa": 6.578, "electronic_dielectric_constant": 6.897, "hse06_gap_between_levels_at_gamma_ev": 1.513, "failures": [], "structure_from_the_learned_potential": {"cubic_cell_side_angstrom": 14.479, "positions_angstrom": {"Ge": [[6.604, 10.365, 7.452], [4.184, 9.435, 13.448], [10.108, 13.616, 1.719], [10.28, 10.347, 11.719], [0.132, 3.482, 13.702], [7.735, 7.533, 5.519], [6.321, 3.523, 1.283], [0.35, 7.899, 3.569], [0.105, 6.823, 6.877], [13.902, 2.196, 8.571], [6.365, 5.204, 7.665], [7.351, 1.608, 10.96]], "Se": [[5.038, 1.549, 1.326], [1.221, 4.69, 6.935], [14.371, 9.116, 9.409], [11.573, 0.368, 0.289], [13.116, 7.14, 5.049], [13.038, 7.48, 12.702], [12.753, 10.812, 9.268], [14.442, 10.231, 0.674], [2.401, 10.077, 11.997], [8.42, 11.551, 10.97], [12.838, 11.072, 6.056], [9.972, 8.482, 10.303], [3.819, 12.74, 0.403], [2.235, 0.802, 4.419], [11.783, 3.724, 3.318], [13.65, 3.68, 10.395], [8.012, 13.352, 0.581], [9.545, 1.155, 11.762], [2.66, 11.975, 2.256], [9.39, 0.569, 3.495], [5.582, 6.702, 5.999], [7.076, 6.374, 9.562], [8.894, 6.74, 13.854], [4.193, 13.911, 7.783], [3.394, 4.503, 3.943], [13.388, 7.013, 8.925], [6.845, 12.311, 3.349], [6.302, 3.556, 11.784], [5.093, 7.076, 1.46], [12.386, 11.41, 11.513], [0.746, 2.248, 1.172], [14.194, 10.15, 2.992], [13.514, 0.155, 4.014], [1.23, 3.952, 4.687], [7.878, 1.606, 8.625], [3.297, 12.103, 11.192], [9.381, 5.795, 5.539], [3.157, 8.114, 0.688], [8.501, 8.966, 7.232], [12.881, 3.296, 6.733], [5.274, 10.22, 9.394], [10.057, 10.206, 14.06], [2.885, 4.69, 11.261], [1.699, 8.595, 6.761], [0.375, 12.259, 6.137], [1.888, 5.102, 13.372], [6.657, 4.37, 3.427], [0.657, 6.368, 1.774], [5.522, 11.186, 14.359], [8.566, 2.963, 0.573], [1.658, 1.548, 8.18], [2.456, 7.747, 4.67], [10.974, 11.657, 2.613], [5.449, 5.246, 14.362], [10.274, 4.418, 11.114], [1.772, 13.781, 11.772], [14.148, 1.961, 11.964], [1.592, 11.808, 8.102], [5.887, 8.089, 12.556], [6.35, 1.194, 5.111], [7.618, 12.501, 7.312], [3.135, 13.106, 4.356], [4.841, 10.324, 5.834], [5.992, 14.305, 11.66], [11.018, 12.474, 6.664], [4.478, 3.789, 8.006], [8.379, 4.086, 6.997], [7.931, 8.467, 3.385], [12.866, 0.123, 9.113], [12.364, 4.203, 14.085], [11.385, 7.638, 2.111], [10.865, 2.063, 6.818], [2.68, 6.61, 9.935]], "Sn": [[9.11, 11.047, 4.559], [5.038, 7.771, 10.17], [12.254, 9.002, 0.095], [10.693, 6.77, 12.02], [8.428, 4.42, 12.898], [0.834, 13.913, 9.373], [4.32, 2.118, 3.707], [12.753, 5.519, 1.742], [5.657, 13.003, 5.64], [5.558, 1.527, 7.579], [12.865, 1.688, 2.05], [11.267, 0.12, 5.172], [9.057, 5.222, 2.56], [8.292, 13.537, 12.542], [5.497, 9.96, 3.129]]}}, "structure_relaxed_by_dft": {"cubic_cell_side_angstrom": 14.576, "positions_angstrom": {"Ge": [[6.644, 10.426, 7.443], [4.057, 9.556, 13.507], [10.169, 13.72, 1.753], [10.477, 10.428, 11.829], [0.137, 3.553, 13.726], [7.76, 7.531, 5.72], [6.327, 3.598, 1.43], [0.4, 7.849, 3.546], [0.087, 6.894, 6.878], [14.018, 2.277, 8.563], [6.438, 5.164, 7.92], [7.465, 1.608, 11.124]], "Se": [[5.118, 1.551, 1.529], [1.181, 4.755, 7.057], [14.501, 9.079, 9.556], [11.668, 0.297, 0.276], [13.231, 7.14, 5.012], [13.068, 7.382, 12.784], [13.018, 10.912, 9.381], [0.051, 10.074, 0.593], [2.265, 10.108, 12.018], [8.659, 11.682, 11.059], [12.948, 11.249, 5.999], [10.189, 8.583, 10.368], [3.76, 13.165, 14.439], [2.369, 0.417, 4.451], [11.866, 3.729, 3.315], [13.791, 3.782, 10.412], [8.126, 13.157, 0.614], [9.636, 1.207, 11.993], [2.228, 12.555, 1.486], [9.459, 0.674, 3.444], [5.635, 6.635, 6.241], [7.105, 6.427, 9.79], [8.82, 6.853, 13.906], [4.307, 14.077, 8.342], [3.373, 4.393, 4.128], [13.366, 7.133, 8.86], [7.086, 12.343, 3.451], [6.322, 3.52, 11.943], [5.116, 7.193, 1.47], [12.631, 11.436, 11.628], [0.75, 2.303, 1.095], [14.399, 10.101, 2.908], [13.648, 0.282, 3.957], [1.2, 3.855, 4.882], [7.963, 1.699, 8.767], [3.166, 12.031, 10.968], [9.416, 5.799, 5.728], [3.146, 8.21, 0.735], [8.55, 8.999, 7.372], [12.912, 3.35, 6.739], [5.455, 10.32, 9.509], [10.234, 10.251, 14.177], [2.973, 4.827, 11.386], [1.683, 8.655, 6.76], [0.402, 12.423, 5.996], [1.764, 5.318, 13.381], [6.61, 4.485, 3.573], [0.68, 6.238, 1.82], [5.34, 11.425, 14.264], [8.554, 3.062, 0.667], [1.699, 1.637, 8.18], [2.484, 7.748, 4.713], [11.102, 11.851, 2.766], [5.396, 5.276, 14.555], [10.256, 4.457, 11.273], [1.781, 13.809, 11.666], [14.282, 2.047, 11.96], [1.623, 11.971, 7.949], [5.746, 8.131, 12.688], [6.36, 1.272, 5.361], [7.598, 12.566, 7.269], [3.277, 12.98, 3.604], [4.962, 10.025, 5.84], [6.155, 14.305, 11.682], [11.193, 12.677, 6.684], [4.518, 3.806, 8.304], [8.466, 4.05, 7.251], [7.985, 8.369, 3.525], [13.013, 0.195, 9.126], [12.435, 4.147, 14.198], [11.475, 7.635, 2.099], [10.935, 2.068, 6.757], [2.742, 6.662, 9.932]], "Sn": [[9.208, 11.141, 4.678], [5.064, 7.889, 10.247], [12.376, 8.945, 0.07], [10.661, 6.818, 12.123], [8.407, 4.469, 13.08], [0.904, 14.061, 9.267], [4.304, 2.007, 3.91], [12.822, 5.501, 1.75], [5.402, 13.115, 5.768], [5.572, 1.537, 7.833], [12.935, 1.764, 1.951], [11.377, 0.152, 5.06], [8.95, 5.514, 2.844], [8.423, 13.618, 12.702], [5.707, 10.081, 3.215]]}}, "run_times": ["melt and quench on a learned NEP in LAMMPS, and an anneal on PET-MAD-S 1.6, 6 runs (100 atoms): 1,253 to 1,322 s each on 4 vCPUs (AMD EPYC).", "r²SCAN+rVV10 relaxation in VASP, 6 runs (100 atoms): 561 to 1,603 s each on 16 vCPUs (AMD EPYC, Intel Xeon).", "r²SCAN response to a field in VASP, 4 runs (100 atoms): 1,561 to 3,301 s each on 16 vCPUs (AMD EPYC).", "r²SCAN+rVV10 force constants in VASP, 4 runs (100 atoms): 456 to 831 s each on 16 vCPUs (AMD EPYC).", "r²SCAN+rVV10 elastic constants in VASP, 6 runs (100 atoms): 679 to 1,385 s each on 16 vCPUs (AMD EPYC).", "HSE06 levels in VASP, 4 runs (100 atoms): 167 to 282 s each on 16 vCPUs (AMD EPYC).", "r²SCAN optical spectrum in VASP, 4 runs (100 atoms): 372 to 634 s each on 16 vCPUs (AMD EPYC)."]}